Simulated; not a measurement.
{"formula": "MnInTiTe3", "space_group": "P2_1/m", "property": "effective masses", "method": {"name": "r²SCAN+rVV10 without spin–orbit coupling or phonons, as the bare bands' conductivity masses, averaged over each edge's carriers at 300 K", "program": "The DFT code and BoltzTraP2 26.3.1", "known_error": "We have no test on magnets, whose masses depend strongly on the functional."}, "notes": ["A carrier's mass is the harmonic mean over directions.", "The distance to the next band is the least at one k-point, among the states within 0.1 eV of the edge.", "Spin–orbit coupling on its heavy atoms can change the masses markedly.", "The moments are held in their order, which a real crystal may have lost at 300 K. Another order, even of nearly the same energy, can halve or double a heavy mass.", "The remaining notes are on the crystal's structure and ground state.", "r²SCAN+rVV10 can choose the wrong magnetic order, or give one to a crystal that really has none."], "caution": "Some of these results are doubtful; see the notes after them.", "structure": {"cell": {"a": 4.073, "b": 10.775, "c": 7.662, "beta": 103.91}, "sites": [["Mn", "2e", 0.4873, 0.25, 0.0765], ["In", "2e", 0.2051, 0.25, 0.4816], ["Ti", "2a", 0, 0, 0], ["Te", "2e", 0.8918, 0.25, 0.8462], ["Te", "4f", 0.3678, 0.5424, 0.7353]], "relaxed_in": "r²SCAN+rVV10", "starting_structure": "a calculated one from the Open Quantum Materials Database"}, "values": {"electron_mass_mₑ": 1.3, "electron_masses_by_direction_mₑ": {"along a": 0.49, "along b": 5.1, "normal to the ab plane": 8.7}, "electron_density_of_states_mass_mₑ": 2.6, "effective_density_of_conduction_states_at_300_K_per_cm3": 1.1e+20, "distance_to_the_next_conduction_band_of_its_spin_eV": 0.0, "hole_mass_mₑ": 0.56, "hole_masses_by_direction_mₑ": {"at 19° from [10−1]": 0.47, "at 16° from [101]": 0.52, "along b": 0.74}, "hole_density_of_states_mass_mₑ": 1.3, "effective_density_of_valence_states_at_300_K_per_cm3": 3.9e+19, "distance_to_the_next_valence_band_of_its_spin_eV": 0.05}, "ground_state": {"method": "r²SCAN+rVV10", "program": "dft", "energy_above_hull_meV_per_atom": 68, "magnetic_order": "antiferromagnetic"}, "notes_on_the_results": {"notes": ["The gap of these bands, 0.30 eV, is well under HSE06's, 0.79, but HSE06 can overstate the gaps of such compounds, so either may be the nearer.", "The real crystal may be a metal, without these band edges.", "The magnetic cell is twice as large as the crystal's primitive cell. That folds the bands, so the next band can be the same one, brought from another wavevector.", "The remaining notes are on the crystal's structure and ground state.", "The crystal's relaxation began in space group Cmcm with 12 atoms in the primitive cell, and didn't keep that symmetry.", "The ground state's band edges weren't searched for again with spin–orbit coupling, so its gap with that may be too wide.", "Calculated moments can open a gap as narrow as this crystal's in one that is really a metal, as r²SCAN's do in TaSe₂, though a real gap may also be wider."]}, "run_times": {"this_property": ["r²SCAN+rVV10 single point with band energies, 7 runs (24 atoms, 60 k-points, spin-polarised): from 19 s (bands at 1 k-point) to 4.5 min (bands at 320 k-points) on 16 vCPUs (AMD EPYC), summing to 16 min.", "BoltzTraP2, band interpolation and Boltzmann transport (24 atoms, 20 bands, 726 irreducible k-points): 25 s on 4 vCPUs (AMD EPYC).", "Together these used 4.4 vCPU-hours."]}}